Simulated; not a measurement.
{"formula": "KC6OF5·2H2O", "space_group": "C2/c", "property": "effective masses", "method": {"name": "r²SCAN+rVV10 without spin–orbit coupling or phonons, as the bare bands' conductivity masses, averaged over each edge's carriers at 300 K", "program": "The DFT code and BoltzTraP2 26.3.1", "known_error": "We have no test on bands as narrow as its holes', whose masses depend strongly on the functional, and whose real carriers often hop as small polarons, while in our tests the electrons' masses of 12 semiconductors were 8% off HSE06's."}, "notes": ["A carrier's mass is the harmonic mean over directions.", "The distance to the next band is the least at one k-point, among the states within 0.1 eV of the edge.", "Values are capped at 50 mₑ. A heavier mass is only rough, and the interpolation's noise can make it far too light.", "The remaining notes are on the crystal's structure and ground state.", "The gap in r²SCAN+rVV10 is typically 20 to 30% too narrow, by our tests."], "values": {"electron_mass_mₑ": 0.75, "electron_masses_by_direction_mₑ": {"at 10° from a": 0.63, "at 10° from the normal to the ab plane": 0.76, "along b": 0.9}, "electron_density_of_states_mass_mₑ": 0.74, "effective_density_of_conduction_states_at_300_K_per_cm3": 1.6e+19, "conduction_bottom_at": "Γ", "distance_to_the_next_conduction_band_eV": 1.12, "hole_mass_mₑ": 4.3, "hole_masses_by_direction_mₑ": {"at 4° from the normal to the bc plane": 1.8, "along b": 8.2, "at 4° from c": "over 50"}, "hole_density_of_states_mass_mₑ": 5.5, "effective_density_of_valence_states_at_300_K_per_cm3": 3.3e+20, "valence_top_at": "Γ", "distance_to_the_next_valence_band_eV": 0.57}, "structure": {"cell": {"a": 9.208, "b": 18.147, "c": 6.775, "beta": 132.77}, "sites": [["K", "4e", 0, 0.0684, 0.25], ["H", "8f", 0.1616, 0.4772, 0.7464], ["H", "8f", 0.1628, 0.4634, 0.0833], ["C", "4e", 0, 0.6471, 0.25], ["C", "4e", 0, 0.8041, 0.25], ["C", "8f", 0.0674, 0.2348, 0.6496], ["C", "8f", 0.0682, 0.311, 0.6517], ["O", "4e", 0, 0.5752, 0.25], ["O", "8f", 0.2496, 0.4895, 0.2552], ["F", "4e", 0, 0.8781, 0.25], ["F", "8f", 0.135, 0.1981, 0.5538], ["F", "8f", 0.1404, 0.3467, 0.5602]], "relaxed_in": "r²SCAN+rVV10", "starting_structure": "a calculated one from the Materials Cloud three-dimensional crystals database, as copied in the data set Massive Atomic Diversity"}, "ground_state": {"method": "r²SCAN+rVV10", "program": "dft", "energy_above_hull_meV_per_atom": 336, "magnetic_order": "none"}, "notes_on_the_results": {"notes": ["Holes, whose edge lies at Γ: 1.79 mₑ at 4° from the normal to the bc plane, 8.23 along b and 56 at 4° from c, with a harmonic mean of 4.29. Their density-of-states mass, with all bands and valleys, is 5.55 mₑ. At the edge's own wavevector, the next band lies 0.81 eV lower. Among the states within 0.1 eV of the edge, that vertical distance falls to about 0.57 eV."]}, "run_times": {"this_property": ["r²SCAN+rVV10 single point with band energies, 5 runs (38 atoms, 24 k-points): from 12 s (bands at 47 k-points) to 53 s (bands at 320 k-points) on 16 vCPUs (AMD EPYC), summing to 2.2 min.", "BoltzTraP2, band interpolation and Boltzmann transport (38 atoms, 3 bands, 393 irreducible k-points): 5 s on 4 vCPUs (AMD EPYC).", "Together these used 36 vCPU-minutes."]}}